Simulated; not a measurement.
{"formula": "MgAu5Sb", "space_group": "P4/mmm", "property": "optical response and colour of a metal", "method": {"name": "r²SCAN", "program": "dft", "known_error": "In our tests on 21 metals, its reflectance near 633 nm missed the measured one by 4 percentage points in the median, but by 19 to 28 in copper, TiN and AuAl₂, and in an earlier test by 38 in VN."}, "notes": ["The spectrum is that of independent particles, without local fields or spin–orbit coupling. The free electrons' damping isn't calculated, but taken as 0.1 eV. The transitions between bands are smeared by 0.1 eV, and their lifetimes, which would smooth peaks and dips, are left out.", "A reflectance is a flat surface's at normal incidence, and the colour is that of its mirror reflection in daylight. They and ε are means over polarisations. The film is free-standing and has that mean ε, and the sunlight is AM1.5G. The sphere is far smaller than the wavelength, and a value for a range is a mean over photon energy.", "r²SCAN puts the filled d bands of Au too high, so any transitions from them begin too low, in a true metal by some tenths of an eV.", "The lowest plasmon is taken as the first energy at which ε₁ rises through zero with an ε₂ under 2, or under 5 if that zero is sharp."], "structure": {"cell": {"a": 4.085, "c": 8.237}, "sites": [["Mg", "1a", 0, 0, 0], ["Au", "1c", 0.5, 0.5, 0], ["Au", "4i", 0, 0.5, 0.2498], ["Sb", "1d", 0.5, 0.5, 0.5]], "relaxed_in": "r²SCAN", "starting_structure": "a calculated one from the Alexandria database"}, "values": {"unscreened_plasma_energy_of_free_electrons_eV": 7.38, "least_unscreened_plasma_energy_over_polarisations_eV": 7.28, "polarisation_of_plasmon_and_onset": "none, as they are those of the mean ε", "lowest_plasmon_eV": null, "interband_onset_eV": null, "reflectance_percent": {"450 nm": 66, "550 nm": 72, "633 nm": 80, "650 nm": 81}, "permittivity_at_633_nm": {"ε1": -19, "ε2": 11}, "interband_ε2": {"0.5 eV": 98, "0.75 eV": 60, "1 eV": 37, "1.25 eV": 21, "1.5 eV": 16, "2 eV": 9.6, "3 eV": 7.0, "5 eV": 4.1}, "plasmonic_quality_−ε1/ε2_at_633_nm": 1.7, "colour_CIELAB": {"L*": 89, "a*": 2, "b*": 6, "C*": 7}, "sunlight_absorbed_by_an_opaque_piece_percent": 20, "daylight_through_a_10_nm_film_percent": 31, "width_of_hyperbolic_range_eV": 0.0, "absorption_of_a_small_sphere_in_water_um2_per_um3": {"400 to 700 nm": 20, "700 to 1350 nm": 2.1}, "mean_interband_ε2_from_800_to_2500_nm": 43}, "ground_state": {"method": "r²SCAN", "program": "dft", "energy_above_hull_meV_per_atom": 69, "magnetic_order": "none"}, "notes_on_the_results": {"notes": ["The free electrons' plasma energy is 7.38 eV (7.3 across c and 7.6 along c). The mean ε₁ first rises through zero at 8.47 eV, but with an ε₂ of 2.5 that is too damped to count as a plasmon. With such a loss a zero counts only if its width is under a fifth of its energy, and this one's width is more than that energy. The mean ε has no plasmon up to 22 eV.", "The mean ε₂ of the transitions between bands is already over 1 at 0.3 eV, the lowest energy that is looked at, so no onset is given.", "At 633 nm, depending on the polarisation, it reflects 78% across c and 85% along c, a contrast of 6 points by the unrounded values.", "The absorption of a small sphere of it in water has no strong, clear peak between 0.5 and 5 eV, but rises to 119 μm² per μm³ by 5 eV. The sphere's plasmon needs ε₁ near −3.5 and a small ε₂.", "From 7.10 eV to 7.31 eV, ε₁ is negative for one polarisation and positive for another. But to count as hyperbolic it has to be larger in size than ε₂ in both, and no such range is 0.05 eV wide. Within that stretch it comes nearest at 7.20 eV, where ε is 0.07 + 3.1i across c and −0.67 + 2.5i along c."]}, "run_times": {"this_property": ["r²SCAN single point with independent-particle optics (7 atoms, 432 k-points, 104 bands, k·p interpolation between the k-points): 73 s on 4 vCPUs (AMD EPYC)."]}}